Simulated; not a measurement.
{"property": "binding energies and charge levels of a defect pair", "host": "hafnon, HfSiO₄", "formula": "HfSiO4", "space_group": "I4_1/amd", "defect": "Si on a site of Hf next to an interstitial H", "symbol": "Si_Hf–H_i", "method": "The defects' values and the gaps are calculated by DFT, and not measured. The main ones are the hybrid HSE06's, with PBE0's and r²SCAN's beside them where those were obtained. The program is the DFT code, a plane-wave PAW code, at 420 eV, with one mean-value k-point in each supercell. In every functional the cell is held at r²SCAN's lattice, and the host's sites and the distances between them are r²SCAN's. At each charge r²SCAN relaxed many starts in the small cell (sites, bonds made or broken, spins and random moves), and the best of those in the main cell. HSE06 then relaxed the best few at the charges that might be stable, with further starts where a carrier might settle on one atom. PBE0, whose gap is wider, relaxed HSE06's lowest states again. Charged cells have Kumagai and Oba's correction (Phys. Rev. B 89, 195205), by our own code, with the static permittivity. Band edges are the perfect crystal's in the same functional, a hybrid's from a coarse mesh plus r²SCAN's change to a fine one, and they aren't shifted to the measured gap. As a check of the size, r²SCAN's lowest structures were relaxed again in the large cell. There is no spin–orbit coupling, dispersion term or vibrational energy. Each run's spin is collinear and fixed. Open shells with no net spin were tried only on dangling bonds in a covalent crystal, or where some moments had turned over by themselves. Holes on separate anions were mostly tried only with parallel spins, so their net spin is undecided.", "known_error": "Against 60 measured levels of pairs, most of them in Si and none a deep one in an oxide, this method's HSE06 missed by 0.09 eV on average and by at most 0.42, so close levels or spins may be in the wrong order, and 14 of the 60 came out metastable or at or beyond a band's edge. Against 18 measured binding energies HSE06 missed by 0.21 eV on average and by at most 0.74, nearly always binding too strongly. Other functionals' values weren't checked against measurements. Levels in wide-gap oxides and nitrides are probably less sure, since they move with the share of exact exchange. The large cell moved about 95% of r²SCAN's levels and bindings by 0.09 eV or less, though it tends to move a layered host's further. Searching 61 defects again, with three times the random moves, found a lower state in HSE06 for 5 of them, by 0.2 to 0.5 eV, and at 7 of 183 stable charges.", "definitions": "The two parts are nearest neighbours of their kinds of site, and an interstitial lies beside its partner or on an atom beside it. A binding energy is the separate parts' energy less the pair's, so it's positive where they attract. At a fixed charge the parts share it in the cheapest way that their counted states allow, which may leave a hole (h⁺) or an electron (e⁻) to the crystal. At a given Fermi level each has its own stable charge, and electrons come and go at that level. A neutral defect is the lowest of its neutral state and its charged ones with their carriers given to the crystal, at the band's edge or self-trapped. Each charge has the lowest sites, shape and spin that were found for it, so a level may join states on unlike sites. Levels are thermodynamic. Stable charges, structures and unlabelled values are HSE06's. A level at or just beyond an edge is of a localised state, and may lie inside the real gap, above all where HSE06's is too narrow. Another functional's values are for the same charges, from its own valence band, and may lie outside its own gap. They're left out where no such state was obtained in it, or its lowest isn't counted. A state isn't counted if a carrier has over 30% of its weight spread on the far half of the atoms, so shallow, hydrogen-like levels are missing, and such a donor or acceptor shows as charged across the gap. Nor is one in which the host breaks down at an extreme charge, by joining its anions with more holes than the parts bring or by further atoms leaving their sites, though most that have a milder charge's shape do count, as do most pairs with v_O at +2. Such states weren't searched in full. A state's energy is its cell's less the perfect cell's, with its electrons exchanged at the valence band's top and no reservoir for its atoms. Its nearest atoms are in Å from its middle. An atom's moment is the spin in its share of the cell, which can be a neighbour's dangling bond's. A small v is a vacancy.", "notes_with_values_in_HSE06_unless_they_name_another_method": ["Some of these results are doubtful; see the notes after them."], "band_gap_eV": {"HSE06": 7.24, "PBE0": 8.02, "r2SCAN": 6.0}, "binding_energies": {"at_fixed_charge": [{"reaction": "Si_Hf(+1) + H_i(+1) → Si_Hf–H_i(+2)", "binding_eV": {"HSE06": 0.82, "PBE0": 0.82, "r2SCAN": 0.73}}, {"reaction": "Si_Hf(0) + H_i(+1) → Si_Hf–H_i(+1)", "binding_eV": {"HSE06": 1.1, "PBE0": 1.1, "r2SCAN": 1.04, "r2SCAN_in_the_large_cell": 1.04}}, {"reaction": "Si_Hf(0) + H_i(-1) → Si_Hf–H_i(-1)", "binding_eV": {"HSE06": 2.65, "PBE0": 2.67, "r2SCAN": 2.55, "r2SCAN_in_the_large_cell": 2.55}}, {"reaction": "Si_Hf(-2) + H_i(-1) → Si_Hf–H_i(-3)", "binding_eV": {"HSE06": -0.16, "PBE0": -0.15, "r2SCAN": -0.11, "r2SCAN_in_the_large_cell": -0.15}}], "by_fermi_level_in_HSE06": [{"fermi_level": "the valence band's top", "reaction": "Si_Hf(+2) + H_i(+1) + e⁻ → Si_Hf–H_i(+2)", "doubt": "Undecided, since in HSE06 it would move by -0.8 eV with the rearranged states that aren't counted.", "binding_eV": {"HSE06": 0.44}}, {"fermi_level": "mid-gap", "reaction": "Si_Hf(0) + H_i(+1) → Si_Hf–H_i(+1)", "binding_eV": {"HSE06": 1.1}}, {"fermi_level": "the conduction band's bottom", "reaction": "Si_Hf(-2) + H_i(-1) → Si_Hf–H_i(-3)", "binding_eV": {"HSE06": -0.16}}], "between_neutral_defects_in_HSE06": {"binding_eV": {"HSE06": 2.74}, "with_their_carriers_in_the_crystal": []}}, "stable_charges_in_HSE06": [2, 1, -1, -3], "charge_transition_levels": [{"transition": "(+2/+1)", "above_valence_band_eV": {"HSE06": 0.33, "PBE0": 0.72, "r2SCAN": -0.23}, "below_conduction_band_in_HSE06_eV": 6.91}, {"transition": "(+1/-1)", "above_valence_band_eV": {"HSE06": 3.97, "PBE0": 4.35, "r2SCAN": 3.1, "r2SCAN_in_the_large_cell": 3.1}, "below_conduction_band_in_HSE06_eV": 3.28}, {"transition": "(-1/-3)", "above_valence_band_eV": {"HSE06": 6.7, "PBE0": 7.1, "r2SCAN": 5.89, "r2SCAN_in_the_large_cell": 5.9}, "below_conduction_band_in_HSE06_eV": 0.54}], "levels_of_metastable_charges_between": [{"transition": "(+1/0)", "above_valence_band_eV": {"HSE06": 4.45, "r2SCAN": 3.54}, "below_conduction_band_in_HSE06_eV": 2.79}, {"transition": "(0/-1)", "above_valence_band_eV": {"HSE06": 3.48, "r2SCAN": 2.66}, "below_conduction_band_in_HSE06_eV": 3.76}, {"transition": "(-1/-2)", "above_valence_band_eV": {"HSE06": 7.08, "r2SCAN": 6.24}, "below_conduction_band_in_HSE06_eV": 0.16}, {"transition": "(-2/-3)", "above_valence_band_eV": {"HSE06": 6.31, "r2SCAN": 5.53}, "below_conduction_band_in_HSE06_eV": 0.93}], "parts_alone": {"Si_Hf": {"stable_charges_in_HSE06": [2, 1, 0, -1, -2], "charge_transition_levels": [{"transition": "(+2/+1)", "above_valence_band_eV": {"HSE06": 0.39, "PBE0": 0.78, "r2SCAN": -0.32, "r2SCAN_in_the_large_cell": -0.33}, "below_conduction_band_in_HSE06_eV": 6.85}, {"transition": "(+1/0)", "above_valence_band_eV": {"HSE06": 0.61, "PBE0": 0.99, "r2SCAN": 0.08, "r2SCAN_in_the_large_cell": 0.09}, "below_conduction_band_in_HSE06_eV": 6.63}, {"transition": "(0/-1)", "above_valence_band_eV": {"HSE06": 5.2, "PBE0": 5.59, "r2SCAN": 4.33, "r2SCAN_in_the_large_cell": 4.34}, "below_conduction_band_in_HSE06_eV": 2.04}, {"transition": "(-1/-2)", "above_valence_band_eV": {"HSE06": 5.39, "PBE0": 5.79, "r2SCAN": 4.79, "r2SCAN_in_the_large_cell": 4.76}, "below_conduction_band_in_HSE06_eV": 1.85}]}, "H_i": {"stable_charges_in_HSE06": [1, -1], "charge_transition_levels": [{"transition": "(+1/-1)", "above_valence_band_eV": {"HSE06": 4.74, "PBE0": 5.14, "r2SCAN": 3.86, "r2SCAN_in_the_large_cell": 3.86}, "below_conduction_band_in_HSE06_eV": 2.5}], "levels_of_metastable_charges_between": [{"transition": "(+1/0)", "above_valence_band_eV": {"HSE06": 6.1, "r2SCAN": 5.11}, "below_conduction_band_in_HSE06_eV": 1.14}, {"transition": "(0/-1)", "above_valence_band_eV": {"HSE06": 3.39, "r2SCAN": 2.61}, "below_conduction_band_in_HSE06_eV": 3.86}]}}, "states": [{"method": "HSE06", "charge": 3, "stable_for_fermi_levels_eV": null, "net_spin_μB": 0, "structure": "One Si lies between the sites, with 4 O at 1.60 to 1.71 Å. One H lies between the sites, with 1 O at 1.00 Å. An 8-fold site of Hf is empty, 1.84 Å from the Si and 1.60 Å from the H. Those two atoms are 3.32 Å apart.", "energy_eV": {"HSE06": 15074.148}, "of_which_Kumagai_Oba_correction_eV": 0.51}, {"method": "HSE06", "charge": 2, "stable_for_fermi_levels_eV": [0.0, 0.33], "net_spin_μB": 1, "structure": "One H lies between the sites, with 1 O at 0.98 Å. One Si lies 0.79 Å from an 8-fold site of Hf, with 5 O at 1.68 to 1.91 Å and 1 Si at 2.51 Å. Those two atoms are 2.56 Å apart. Its largest moments, in μB, are 0.74 on O.", "energy_eV": {"HSE06": 15072.239}, "of_which_Kumagai_Oba_correction_eV": 0.158, "nearest_atoms": ["H -0.95 0.39 0.76", "Si 0.95 -0.39 -0.76", "O -1.59 -0.27 0.43", "O 1.81 -0.40 -2.20", "O 2.38 -0.40 0.22", "O 0.63 1.33 -0.61", "O 0.63 -2.11 -0.54", "O 0.39 0.84 1.89", "O -0.54 -0.40 -1.95", "Si -2.89 -0.38 1.46", "O -1.55 2.81 0.98", "Si 0.49 -0.39 -3.22", "O -2.85 0.83 2.52", "Si 0.45 -0.30 2.98", "O 0.34 -1.70 2.08", "O -2.78 1.67 -1.17"], "next_state_found": {"method": "HSE06", "higher_by_eV": {"HSE06": 0.08}, "net_spin_μB": 1, "structure": "One H lies between the sites, with 1 O at 0.97 Å. One Si lies 0.77 Å from an 8-fold site of Hf, with 5 O at 1.68 to 1.92 Å and 1 Si at 2.52 Å. Those two atoms are 2.66 Å apart. Its largest moments, in μB, are 0.72 on O and 0.10 on O."}}, {"method": "HSE06", "charge": 1, "stable_for_fermi_levels_eV": [0.33, 3.97], "net_spin_μB": 0, "structure": "One H lies between the sites, with 1 O at 0.99 Å. One Si lies 0.79 Å from an 8-fold site of Hf, with 5 O at 1.68 to 1.95 Å and 1 Si at 2.52 Å. Those two atoms are 2.54 Å apart.", "energy_eV": {"HSE06": 15072.574}, "of_which_Kumagai_Oba_correction_eV": -0.045, "nearest_atoms": ["H -0.92 0.37 0.80", "Si 0.92 -0.37 -0.80", "O -1.61 -0.22 0.40", "O 1.76 -0.36 -2.25", "O 0.31 0.91 1.88", "O 2.37 -0.35 0.14", "O 0.60 -2.07 -0.65", "O 0.59 1.35 -0.65", "O -0.60 -0.35 -2.02", "Si -2.91 -0.34 1.41", "Si 0.44 -0.35 -3.27", "Si 0.43 -0.35 2.86", "O -1.60 2.87 0.94", "O -2.89 0.87 2.48", "O 0.47 -1.65 1.95", "Hf 0.47 2.90 1.42"], "next_state_found": {"method": "HSE06", "higher_by_eV": {"HSE06": 0.14}, "net_spin_μB": 0, "structure": "One Si lies 0.74 Å from an 8-fold site of Hf, with 5 O at 1.70 to 1.88 Å and 1 Si at 2.51 Å. One H lies between the sites, with 1 O at 1.01 Å. Those two atoms are 2.58 Å apart."}}, {"method": "HSE06", "charge": 0, "stable_for_fermi_levels_eV": null, "net_spin_μB": 1, "structure": "One H lies between the sites, with 1 O at 0.98 Å. One Si lies 0.72 Å from an 8-fold site of Hf, with 3 O at 1.68 to 1.73 Å. Those two atoms are 2.32 Å apart. Its largest moments, in μB, are 0.55 on Si and 0.10 on H.", "energy_eV": {"HSE06": 15077.026}, "of_which_Kumagai_Oba_correction_eV": 0}, {"method": "HSE06", "charge": -1, "stable_for_fermi_levels_eV": [3.97, 6.7], "net_spin_μB": 0, "structure": "One H lies between the sites, with 1 Si at 1.40 Å. One Si lies 0.80 Å from an 8-fold site of Hf, with 1 H at 1.40 Å and 3 O at 1.67 to 1.72 Å. Those two atoms are 1.40 Å apart.", "energy_eV": {"HSE06": 15080.504}, "of_which_Kumagai_Oba_correction_eV": 0.298, "nearest_atoms": ["H -0.54 0.38 0.24", "Si 0.54 -0.38 -0.24", "O 2.05 -0.08 0.39", "O 0.15 -1.99 -0.40", "O 1.11 -0.03 -1.83", "O -2.35 0.06 0.41", "O 0.04 2.32 -0.34", "O -0.03 1.43 2.19", "O 0.04 -1.20 2.05", "O -1.41 0.02 -2.06", "Si -0.05 0.08 3.01", "Si -0.13 0.07 -2.96"], "next_state_found": {"method": "HSE06", "higher_by_eV": {"HSE06": 0.02}, "net_spin_μB": 0, "structure": "One H lies between the sites, with 1 Si at 1.40 Å. One Si lies 0.78 Å from an 8-fold site of Hf, with 1 H at 1.40 Å and 4 O at 1.67 to 1.93 Å. Those two atoms are 1.40 Å apart."}}, {"method": "HSE06", "charge": -2, "stable_for_fermi_levels_eV": null, "net_spin_μB": 1, "structure": "One Si lies 0.82 Å from an 8-fold site of Hf, with 1 H at 1.40 Å and 3 O at 1.66 to 1.69 Å. One H lies between the sites, with 1 Si at 1.40 Å. Those two atoms are 1.40 Å apart. Its largest moments, in μB, are 0.66 on Hf.", "energy_eV": {"HSE06": 15087.588}, "of_which_Kumagai_Oba_correction_eV": 0.83}, {"method": "HSE06", "charge": -3, "stable_for_fermi_levels_eV": [6.7, 7.24], "net_spin_μB": 0, "structure": "One Si lies 0.59 Å from an 8-fold site of Hf, with 3 O at 1.78 to 2.01 Å. One H lies between the sites, with 1 Si at 1.49 Å. Those two atoms are 2.51 Å apart.", "energy_eV": {"HSE06": 15093.901}, "of_which_Kumagai_Oba_correction_eV": 1.605, "nearest_atoms": ["Si -0.49 0.63 0.97", "H 0.49 -0.63 -0.97", "Si -0.11 -1.96 -0.70", "O -0.74 -1.11 0.68", "O -2.30 0.96 1.22", "O -0.28 -0.12 2.81", "O 1.05 -2.50 -1.87", "O 1.22 1.35 -1.42", "Si -0.15 1.09 -2.17", "O -0.12 -0.11 -3.30", "O -1.50 1.06 -1.30", "O -1.37 -2.15 -1.78", "O 2.09 1.08 1.17", "O 3.08 -1.01 -0.31", "O -0.21 2.45 2.97", "O -0.21 3.34 0.45", "Si -0.18 1.13 3.83"], "next_state_found": {"method": "HSE06", "higher_by_eV": {"HSE06": 0.05}, "net_spin_μB": 0, "structure": "One H lies between the sites, with 2 Si at 1.55 to 1.75 Å. One Si lies 0.52 Å from an 8-fold site of Hf, with 3 O at 1.81 to 1.98 Å. Those two atoms are 2.58 Å apart."}}, {"method": "HSE06", "charge": -4, "stable_for_fermi_levels_eV": null, "net_spin_μB": 1, "structure": "One Si lies 0.64 Å from an 8-fold site of Hf, with 2 O at 1.77 to 1.80 Å and 1 Si at 2.44 Å. One H lies between the sites, with 2 Si at 1.50 to 1.82 Å. Those two atoms are 2.76 Å apart. Its largest moments, in μB, are 0.52 on Si and 0.12 on Si.", "energy_eV": {"HSE06": 15101.726}, "of_which_Kumagai_Oba_correction_eV": 2.528}, {"method": "HSE06", "charge": -5, "stable_for_fermi_levels_eV": null, "net_spin_μB": 0, "structure": "One Si lies between the sites, with 1 H at 1.45 Å, 2 O at 1.77 to 2.21 Å, 1 Si at 2.21 Å and 1 Hf at 2.57 Å. One H lies on an 8-fold site of Hf, with 1 Si at 1.45 Å. Those two atoms are 1.45 Å apart.", "energy_eV": {"HSE06": 15108.538}, "of_which_Kumagai_Oba_correction_eV": 4.059}], "search": {"charges_tried": [-7, -6, -5, -4, -3, -2, -1, 0, 1, 2, 3], "r2SCAN_relaxations_in_the_small_cell": 685, "r2SCAN_relaxations_in_the_main_cell": 72, "HSE06_relaxations": 37}, "host_crystal": {"lattice": "relaxed in r²SCAN", "primitive_cell_Å": ["3.2908 3.2908 2.9857", "-3.2908 -3.2908 2.9857", "3.2908 -3.2908 -2.9857"], "atoms_Å": ["Hf 0.0000 -1.6454 0.7464", "Hf 3.2908 -1.6454 2.2393", "Si 3.2908 -1.6454 -0.7464", "Si 0.0000 -1.6454 3.7321", "O 3.2908 -2.8605 -1.8219", "O 0.0000 -0.4302 4.8076", "O 1.2151 -1.6454 2.6566", "O 2.0756 -1.6454 0.3291", "O 0.0000 -3.7210 1.1637", "O 3.2908 0.4302 1.8219", "O -1.2151 -1.6454 2.6566", "O 4.5059 -1.6454 0.3291"], "static_permittivity_in_r2SCAN_xx_yy_zz": [11.6, 11.6, 11.6], "supercells": {"small": {"atoms": 96, "nearest_image_Å": 11.1}, "main": {"atoms": 180, "nearest_image_Å": 13.7, "matrix": [[3, 1, 1], [-1, 0, 2], [-2, -3, -2]], "k_point": [0.23, -0.23, 0.25]}, "large": {"atoms": 360, "nearest_image_Å": 15.9}}}, "notes_on_the_results": {"notes_with_values_in_HSE06_unless_they_name_another_method": ["Si_Hf–H_i(-3) has more electrons than such parts usually hold, near the conduction band, so some may be the host's own.", "Si_Hf–H_i(-7) has a state in which atoms of the host have left their sites to take the further electrons, which isn't counted. It would lie under the more positive charges for a Fermi level above 7.19 eV.", "Si_Hf–H_i(-5) has a state in which atoms of the host have left their sites to take the further electrons, which isn't counted. It would lie under the more positive charges for a Fermi level above 7.04 eV.", "As the cell gives it, Si_Hf would also take the charge -4 within 0.3 eV of the conduction band. That isn't counted, as those electrons may be the host's own, and so may those of any level as near to that band.", "Si_Hf(-6) has a state in which atoms of the host have left their sites to take the further electrons, which isn't counted. It would lie under the more positive charges for a Fermi level above 7.22 eV.", "Si_Hf(+2) has a state in which atoms of the host have joined or left their sites to take the further holes, which isn't counted. It would lie under the less positive charges for a Fermi level below 0.88 eV. The state that is given lies 0.77 eV above it.", "H_i(-3) has a state in which atoms of the host have left their sites to take the further electrons, which isn't counted. It would lie under the more positive charges for a Fermi level above 6.92 eV."]}, "run_times": ["search of many r²SCAN relaxations, four at a time, in the small cell, 14 runs (96 to 97 atoms): 1,487 to 5,487 s each on 16 vCPUs (AMD EPYC).", "r²SCAN relaxation, in the main cell, 73 runs: 76 to 1,261 s each on 8 vCPUs (AMD EPYC, Intel Xeon).", "HSE06 band edges, in the primitive cell (12 atoms): 20 s on 32 vCPUs (AMD EPYC).", "r²SCAN band edges, in the primitive cell, 2 runs (12 atoms): 6 to 15 s each on 32 vCPUs (AMD EPYC).", "HSE06 relaxation, in the main cell, 38 runs: 7 to 30 s each on one H100.", "r²SCAN relaxation, in the large cell, 6 runs: 5 to 19 s each on one H100.", "PBE0 relaxation, in the main cell, 6 runs: 7 to 19 s each on one H100.", "PBE0 band edges, in the primitive cell (12 atoms): 15 s on 32 vCPUs (AMD EPYC)."]}